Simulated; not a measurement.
{"formula": "CdGaPS", "space_group": "R3m", "property": "point defect", "of": {"defect": "S vacancy"}, "method": {"name": "HSE06 supercell at one k-point, with the atoms held where r²SCAN left them after a search in PBEsol, and corrected for its size", "program": "VASP 6.6.1, with our DFT code for the band gap and the permittivities, and pydefect 0.10.1 for the correction", "known_error": "Seven anion vacancies' levels were 0.5 eV from measured ones on average."}, "notes": ["Charges from +2 to −4 were calculated, in a supercell of 48 atoms whose images lie 10.6 Å apart. There, at one mean-value k-point, away from Γ, VASP relaxed 20 defect structures with PBEsol, and then, with r²SCAN, the best at each charge that the defect held. A relaxation stops, often at its first step in the second functional, once it is predicted to gain under 4 meV more in the first or 8 meV in the second, and that gain is counted. One that runs out of steps may have up to 50 meV left. The size correction (after Kumagai and Oba) uses a static permittivity of 10.5 to 10.6 by axis.", "The remaining notes are on the crystal's structure and ground state.", "The gap in r²SCAN is typically 20 to 30% too narrow, by our tests."], "structure": {"cell": {"a": 3.949, "c": 19.997}, "sites": [["Cd", "3a", 0, 0, 0], ["Ga", "3a", 0, 0, 0.4949], ["P", "3a", 0, 0, 0.1261], ["S", "3a", 0, 0, 0.6112]], "relaxed_in": "r²SCAN", "starting_structure": "a calculated one, made by putting other elements into a structure from the Materials Project or the Crystallography Open Database and relaxing it with the learned potential PET-OMat"}, "values": {"host_band_gap_eV": 2.13, "stable_charges": [2, 0], "transition_levels": [{"charges": "+2/0", "above_valence_band_eV": 0.62, "below_conduction_band_eV": 1.51}]}, "ground_state": {"method": "r²SCAN", "program": "our DFT code", "energy_above_hull_meV_per_atom": 39, "magnetic_order": "none"}, "notes_on_the_results": {"notes": ["VASP then ran HSE06 on five of the defect's structures and on the perfect cell, with the atoms held. Those are the states that were stable in r²SCAN or might become so, and the hybrid hasn't tested any other charge. The valence-band top is the perfect cell's highest level, moved by r²SCAN's step from its k-point to the true top, and the gap of 2.1 eV is HSE06's by our DFT code.", "As the Fermi level rises through the gap, the defect's charge goes from +2 to 0. (+2/0) lies 0.62 eV above the valence-band top and 1.51 eV below the conduction-band bottom. It takes more than one electron at once (negative U), and there the charge +1 lies 0.32 eV higher. No negative state was found to be stable in the gap (though the crossing (0/−1) lies only 0.14 eV inside the conduction band).", "Counting from the valence-band top, the study from r²SCAN's energies, in the same gap, has (+2/0) at 0.49 eV.", "At a charge of +2, its nearest Ga (at first 2.33 Å away) moves about 0.5 Å outwards, and its 3 nearest Cd (at first 2.54 Å away) move about 0.35 Å outwards. At a charge of 0, its nearest Ga (at first 2.33 Å away) moves about 0.2 Å outwards, and its 3 nearest Cd (at first 2.54 Å away) move about 0.55 Å inwards."]}, "run_times": {"this_property": ["Our DFT code, r²SCAN single point (4 atoms, 108 k-points): 5 s on 4 vCPUs (AMD EPYC).", "Our DFT code, HSE06 single point (4 atoms, 108 k-points): 11 s on 16 vCPUs (AMD EPYC).", "Our DFT code, r²SCAN single point with band energies (4 atoms, 256 k-points, bands at 4 k-points): 8 s on 4 vCPUs (AMD EPYC).", "Our DFT code, r²SCAN DFPT Γ-point phonons, permittivity and Born charges with their ground state (4 atoms, 196 k-points, 784-point k-mesh for the density and further k-points of its own for the field's response): 95 s on 4 vCPUs (AMD EPYC).", "pydefect, finite-size charge corrections, 27 runs: 2 to 3 s each on 4 vCPUs, summing to 66 s.", "Its runs, timed or not, include those on the perfect crystal, and the semilocal search for the defect's structures."]}}